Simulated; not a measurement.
{"formula": "Fe5Ni7", "space_group": "C2/m", "property": "orbital make-up of the electronic states", "method": {"name": "r²SCAN, with Löwdin's projections of the states", "program": "our DFT code", "known_error": "In our tests on 61 crystals, our DFT code and VASP agreed within 0.05 eV on a centre and 1 point on a share nine times in ten, but another choice of orbitals often changes a share by 10 to 60% of itself, and typically moves a centre by 0.1 eV, or by 0.3 for an early metal's d and 0.7 for a metal's p."}, "notes": ["Our DFT code projects the states on free atoms' orbitals, made orthogonal by Löwdin's method, and our own script averages over energy, so counts and shares are approximate.", "A shell's centre is the mean energy of the middle 80% of its filled states, over all its element's atoms, and its marks are the means around their 10% and 90% points. Its count includes its share of the bonds, so a formally empty shell has one too.", "Energies are from the Fermi level, and states are counted down to −12 eV. A shell may have gaps between its marks, so its centre is a mean and needn't be a level. Weight in a distant band can pull a mark far out, and the centre too.", "Densities of states are of both spins, and are converged to about 5%, except beside narrow peaks and in dips. Those at the Fermi level are averaged over about 0.1 eV, so beside a steep edge they take in its tail.", "The rest of the states lies in shells that aren't named, such as most elements' outer s, or in no orbital, as between the atoms. Most metals' empty p shells aren't projected on, so their neighbours' counts and shares take in part of that weight.", "The remaining notes are on the crystal's structure and ground state.", "r²SCAN puts the magnetic metals Cr, Fe and Co too low in energy beside many of their compounds, so one that has been made can seem unstable, most of all where that element is among its competing phases.", "r²SCAN can give a metal moments that are too large, or that the real one lacks, and can choose the wrong order."], "values": {"filled_shells": {"Fe 3d": {"electrons_per_atom": 6.7, "centre_eV": -3.14, "lower_mark_eV": -5.1, "upper_mark_eV": -1.0}, "Ni 3d": {"electrons_per_atom": 8.8, "centre_eV": -2.29, "lower_mark_eV": -4.2, "upper_mark_eV": -0.8}}, "states_at_the_fermi_level_per_eV_per_atom": 0.64, "mean_states_per_eV_per_atom_in_ranges_from_the_fermi_level": {"−1.5 to 0 eV": 1.43, "−0.3 to 0 eV": 0.71, "0 to 0.3 eV": 0.69, "0 to 1.5 eV": 0.77}, "shares_at_the_fermi_level_percent": {"Ni 3d": 49, "Fe 3d": 35, "the rest": 16}, "states_at_the_fermi_level_per_eV_per_atom_of_its_element": {"Fe 3d": 0.54, "Ni 3d": 0.54}}, "structure": {"cell": {"a": 10.682, "b": 3.446, "c": 7.235, "beta": 90.55}, "sites": [["Fe", "2a", 0, 0, 0], ["Fe", "4i", 0.1683, 0, 0.2432], ["Fe", "4i", 0.3382, 0, 0.4922], ["Ni", "2c", 0, 0, 0.5], ["Ni", "4i", 0.1658, 0, 0.7507], ["Ni", "4i", 0.3327, 0, 0.9988], ["Ni", "4i", 0.4977, 0, 0.7497]], "relaxed_in": "r²SCAN", "starting_structure": "a calculated one from the Alexandria database"}, "ground_state": {"method": "r²SCAN", "program": "our DFT code", "energy_above_hull_meV_per_atom": 46, "magnetic_order": "ferromagnetic"}, "notes_on_the_results": {"notes": ["Within 1.5 eV of the Fermi level the density of states, per eV and atom and averaged over about 0.1 eV, is highest (2.78) at −1.25 eV. Within 1.5 eV of the Fermi level it is lowest (0.63) at +0.05 eV."]}, "run_times": {"this_property": ["Our DFT code, r²SCAN single point with density of states (12 atoms, 605 k-points, 3,600-point k-mesh for the density of states, spin-polarised): 3.6 min on 16 vCPUs (AMD EPYC)."]}}